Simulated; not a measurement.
{"formula": "Ag6MgBr8", "space_group": "Fm-3m", "property": "refractive index and optical absorption", "method": {"name": "r²SCAN+rVV10 by independent particles, moved to HSE06's gap, without excitons, local fields, phonons or spin–orbit coupling", "program": "dft", "known_error": "In our tests on 54 crystals with direct gaps over 1.2 eV, it missed the refractive index measured below the gap by 3% on average, while Abbe numbers were about a quarter too high, and absorption near the edge was often only half the measured."}, "notes": ["The onsets share the error of HSE06's gap. In our tests on 80 compounds of Cu or Ag, HSE06 missed the measured gap by 0.35 eV on average, and was usually too narrow.", "The remaining notes are on the crystal's structure and ground state.", "r²SCAN+rVV10 puts Cu's and Ag's filled d levels too high, so such a compound's gap is typically 1 to 2 eV too narrow, and can close."], "caution": "Some of these results are doubtful; see the notes after them.", "values": {"refractive_index_at_long_wavelengths": 2.13, "electronic_permittivity": 4.55, "refractive_index_at_589_nm": 2.21, "abbe_number": null, "onset_of_direct_absorption_at_1_per_μm_eV": 4.17, "onset_above_band_gap_eV": 1.98, "onset_of_direct_absorption_at_10_per_μm_eV": 4.35, "direct_absorption_at_589_nm_per_μm": 0, "efficiency_of_an_ideal_solar_cell_0.5_μm_thick_by_direct_absorption_percent": 0.5}, "structure": {"cell": {"a": 11.424}, "sites": [["Ag", "24d", 0, 0.25, 0.25], ["Mg", "4a", 0, 0, 0], ["Br", "8c", 0.25, 0.25, 0.25], ["Br", "24e", 0.2369, 0, 0]], "relaxed_in": "r²SCAN+rVV10", "starting_structure": "a calculated one, made by putting other elements into a structure from the Materials Project or the Crystallography Open Database and relaxing it with the learned potential PET-OMat"}, "ground_state": {"method": "r²SCAN+rVV10", "program": "dft", "energy_above_hull_meV_per_atom": 11, "magnetic_order": "none"}, "notes_on_the_results": {"notes": ["Every transition is moved up by 0.78 eV, which makes the least direct gap 2.19 eV, as in HSE06. That is also its band gap.", "The transition across r²SCAN+rVV10's least direct gap, at Γ, is forbidden or nearly so: its Kane energy 2|p|²/m is under 0.01 eV. The first transition at that point whose mean Kane energy is 1 eV or more lies 2.01 eV higher.", "Direct absorption that is under 1 per μm, but can still matter in a thick piece, begins at the least direct gap of 2.19 eV.", "Up to 9 eV, the mean ε₂, smoothed by 0.1 eV, has a peak of 8.1 at 6.0 eV.", "The index rises by 0.0586 from 656 to 486 nm, for an Abbe number of 20.6, which doesn't count, since the crystal absorbs at or near those wavelengths.", "Sunlight (AM1.5G) offers 10.8 mA/cm² above the band gap of 2.19 eV, of which a film 500 nm thick on a mirror, with no reflection at its front, absorbs 0.3. With only the radiative loss of a perfect absorber with that gap, a film's efficiency would be 0.5%."]}, "run_times": {"this_property": ["HSE06 single point (15 atoms, 4×4×4 k-mesh): 30 s on 16 vCPUs (Intel Xeon).", "r²SCAN+rVV10 single point with independent-particle optics (15 atoms, 4×4×4 k-mesh, 159 bands, k·p interpolation between the k-points): 89 s on 4 vCPUs (Intel Xeon).", "r²SCAN+rVV10 single point with independent-particle optics (15 atoms, 4×4×4 k-mesh, 1 k-point for the optics, 23 empty bands): 40 s on 4 vCPUs (Intel Xeon).", "Together these used 17 vCPU-minutes."]}}